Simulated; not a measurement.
{"formula": "Cs3Ca2PaS6", "space_group": "C2/m", "property": "Bader charges", "method": {"name": "r²SCAN+rVV10, with Bader's analysis of the density", "program": "our DFT code", "known_error": "In our tests on over 100 crystals, our DFT code's and VASP's mean charges of an element differed by 0.01 e in the median, and by about 0.3 e at most, in perchlorates, where our DFT code's match a calculation with all the electrons."}, "notes": ["A Bader charge is not an oxidation state: in a salt it's usually smaller, and in an alloy it also counts how the atoms share the space.", "Our own script averages the atoms' charges, and gives any maximum of the density on a bond between two like atoms of a non-metal or metalloid to those atoms.", "The values leave out spin–orbit coupling.", "The remaining notes are on the crystal's structure and ground state.", "Few compounds of Pa have been made, so a missing competing phase is likelier than usual.", "The gap in r²SCAN+rVV10 is typically 20 to 30% too narrow, by our tests.", "With spin–orbit coupling a gap in r²SCAN+rVV10 is usually too narrow, so it needn't be nearer the real one than the gap without."], "structure": {"cell": {"a": 7.141, "b": 12.356, "c": 8.337, "beta": 106.45}, "sites": [["Cs", "2a", 0, 0, 0], ["Cs", "4g", 0, 0.3259, 0], ["Ca", "4h", 0, 0.166, 0.5], ["Pa", "2d", 0, 0.5, 0.5], ["S", "4i", 0.2506, 0, 0.6866], ["S", "8j", 0.2172, 0.3438, 0.6828]], "relaxed_in": "r²SCAN+rVV10", "starting_structure": "a calculated one from the Alexandria database"}, "values": {"mean_charges_e": {"Cs": 0.79, "Ca": 1.53, "Pa": 2.37, "S": -1.3}, "mean_basin_volumes_Å3": {"Cs": 35.7, "Ca": 13.7, "Pa": 18.8, "S": 33.2}}, "ground_state": {"method": "r²SCAN+rVV10", "program": "our DFT code", "energy_above_hull_meV_per_atom": 0, "magnetic_order": "none"}, "run_times": {"this_property": ["Our DFT code, r²SCAN+rVV10 single point with Bader charges (12 atoms, 108 k-points): 17 s on 16 vCPUs (Intel Xeon)."]}}